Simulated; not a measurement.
{"formula": "Ba2AlNbO6", "space_group": "Fm-3m", "property": "point defect", "of": {"defect": "interstitial H"}, "method": {"name": "HSE06 supercell at one k-point, with the atoms held where r²SCAN left them after a search in PBEsol, and corrected for its size", "program": "VASP 6.6.1, with our DFT code for the band gap and the permittivities, and pydefect 0.10.1 for the correction"}, "notes": ["Charges from +1 to −1 were calculated, in a supercell of 60 atoms whose images lie 9.8 Å apart. There, at one mean-value k-point, away from Γ, VASP relaxed ten defect structures with PBEsol, and then, with r²SCAN, the best at each charge that the defect held. A relaxation stops, often at its first step in the second functional, once it is predicted to gain under 4 meV more in the first or 8 meV in the second, and that gain is counted. One that runs out of steps may have up to 50 meV left. The size correction (after Kumagai and Oba) uses a static permittivity of 28.", "Only its likeliest places were calculated, so a lower one may have been missed. Only the nearest neighbours are listed, so longer bonds may be left out.", "In such a compound of Nb, HSE06's gap may be too wide as well as too narrow, and the levels' depths err with it.", "The remaining notes are on the crystal's structure and ground state.", "In a wide-gap oxide of Ti, V, Nb, Ta, Mo or W, the gap in r²SCAN is typically 0 to 15% below the measured edge of absorption, by our tests."], "values": {"host_band_gap_eV": 4.49, "stable_charges": [1, 0], "further_charges_may_be_stable": true, "transition_levels": [{"charges": "+1/0", "above_valence_band_eV": 3.77, "below_conduction_band_eV": 0.72}]}, "structure": {"cell": {"a": 7.976}, "sites": [["Ba", "8c", 0.25, 0.25, 0.25], ["Al", "4a", 0, 0, 0], ["Nb", "4b", 0.5, 0.5, 0.5], ["O", "24e", 0.2476, 0, 0]], "relaxed_in": "r²SCAN", "starting_structure": "a calculated one from the Alexandria database"}, "ground_state": {"method": "r²SCAN", "program": "our DFT code", "energy_above_hull_meV_per_atom": 10, "magnetic_order": "none"}, "notes_on_the_results": {"notes": ["VASP then ran HSE06 on four of the defect's structures and on the perfect cell, with the atoms held. Those are the states that were stable in r²SCAN or might become so, and the hybrid hasn't tested any other charge. The valence-band top is the perfect cell's highest level, moved by r²SCAN's step from its k-point to the true top, and the gap of 4.5 eV is HSE06's by our DFT code.", "As the Fermi level rises through the gap, the defect's charge goes from +1 to 0. (+1/0) lies 3.77 eV above the valence-band top and 0.72 eV below the conduction-band bottom. No negative state was found to be stable in the gap (but no starting structure put a second electron into the first one's distortion).", "Counting from the valence-band top, the study from r²SCAN's energies, in the same gap, has (+1/0) at 3.67 eV. That study's energy at a charge of 0 isn't plain r²SCAN's, whose self-interaction tends to spread a carrier. The trapped electron's energy is taken from its orbital, as calculated in the same structure without that carrier.", "At a charge of +1, it has 1 O at 0.99 Å. At a charge of 0, with one unpaired electron and 82% of the atoms' spin on one Nb, it has 1 O at 0.99 Å.", "With self-interaction taken out, the study in r²SCAN traps an electron 0.82 eV from the conduction-band bottom, at a charge of 0. Methods can differ by half an eV or more on such a carrier, even on one structure."], "on_the_method": {"known_error": "This sort of defect wasn't checked systematically, but donors' levels deeper than 0.1 eV were 0.3 eV from measured ones on average, and anion vacancies' 0.5 eV."}}, "run_times": {"this_property": ["Our DFT code, r²SCAN single point (10 atoms, 4×4×4 k-mesh): 4 s on 4 vCPUs (AMD EPYC).", "Our DFT code, HSE06 single point (10 atoms, 4×4×4 k-mesh): 10 s on 16 vCPUs (AMD EPYC).", "Our DFT code, r²SCAN single point with band energies (10 atoms, 5×5×5 k-mesh, bands at 4 k-points): 6 s on 4 vCPUs (AMD EPYC).", "Our DFT code, r²SCAN DFPT Γ-point phonons, permittivity and Born charges with their ground state (10 atoms, 4×4×4 k-mesh, further k-points of its own for the field's response): 22 s on 4 vCPUs (AMD EPYC).", "pydefect, finite-size charge corrections, 19 runs: 2 to 4 s each on 4 vCPUs, summing to 45 s.", "Its runs, timed or not, include those on the perfect crystal, and the semilocal search for the defect's structures."]}}